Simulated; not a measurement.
{"formula": "NiI2F2", "space_group": "Cmmm", "property": "electric field gradients and quadrupole couplings", "method": {"name": "r²SCAN+U+rVV10 (U = 2.4 eV on Ni)", "program": "our DFT code", "known_error": "In our tests on 74 crystals, none a known magnet or with a U, 83 quadrupole couplings lay typically 10% from the measured ones, but small ones can be far off, and in four salts with nearly degenerate d orbitals Fe's Mössbauer splittings were mostly 1.6 to 3 times too large."}, "notes": ["The gradients are for atoms at rest. Vzz is the tensor's principal value of largest size. A coupling is the size of eQVzz/h, for the isotope's tabulated quadrupole moment Q (Stone, IAEA, INDC(NDS)-0833, 2021).", "Spin–orbit coupling is left out, which can move the gradients at and beside I. In our tests it moved some heavy elements' by next to nothing, and Bi's in Bi₂Se₃ by over half.", "The gradient at Ni is less sure than the known error says. In our repeats of gradients over 0.3 × 10²¹ V/m² that passed our other checks, our DFT code's and VASP's sizes differed by over a quarter at 17 of 48 sites of Ni and 12 of 44 of Ir, against 4% of all others.", "The gradients are those of the magnetic state, whose order, uneven filling of the orbitals or slight distortion can give a site a gradient or an asymmetry that the structure's symmetry forbids. Where it makes a site's atoms differ, the largest is given. An NQR line leaves out the hyperfine field of that order, which would split it.", "The remaining notes are on the crystal's structure and ground state.", "r²SCAN+U+rVV10 can choose the wrong magnetic order, or give one to a crystal that really has none."], "caution": "Some of these results are doubtful; see the notes after them.", "structure": {"cell": {"a": 6.277, "b": 7.861, "c": 3.976}, "sites": [["Ni", "2a", 0, 0, 0], ["I", "4j", 0, 0.2474, 0.5], ["F", "4g", 0.2876, 0, 0]], "relaxed_in": "r²SCAN+U+rVV10 (U = 2.4 eV on Ni)", "starting_structure": "a calculated one from the Open Quantum Materials Database"}, "values": {"sites": {"Ni": {"Vzz_1e21_V_per_m2": -11.7, "asymmetry": 0.01, "isotope": "61Ni", "quadrupole_coupling_size_MHz": 45.9, "highest_NQR_line_MHz": 22.9}, "I": {"Vzz_1e21_V_per_m2": 69.9, "asymmetry": 0.07, "Vzz_axis": "along a", "isotope": "127I", "quadrupole_coupling_size_MHz": 1162, "highest_NQR_line_MHz": 348}, "F": {"Vzz_1e21_V_per_m2": 14.0, "asymmetry": 0.02}}}, "ground_state": {"method": "r²SCAN+U+rVV10", "program": "our DFT code", "energy_above_hull_meV_per_atom": 492, "magnetic_order": "ferromagnetic"}, "notes_on_the_results": {"notes": ["At I, a coarser mesh of k-points changes the gradient by 13%.", "By Löwdin's projections, I's p orbital along the axis of Vzz holds 1.38 electrons, and the two across it 1.73 each on average. These counts move charge from anions to cations, so they compare only between sites with like neighbours, and to about 0.03 electron. In our tests such counts followed large changes of a gradient, but not always those of about 10%.", "At Ni and F, a coarser mesh of k-points may change the gradient by up to a quarter, or by 0.04 × 10²¹ V/m² where it is small.", "The remaining notes are on the crystal's structure and ground state.", "The electrons with a U may settle in several states, and this is the lowest that a search found in this cell.", "The crystal comes out as a metal with its U, which suits insulators: a U favours moments, and an order of charges or orbitals that would open a gap can be missed."]}, "run_times": {"this_property": ["Our DFT code, r²SCAN+U+rVV10 single point with electric field gradients, 2 runs (5 atoms, spin-polarised): 49 s (1,936 k-points) and 89 s (4,096 k-points) on 16 vCPUs (Intel Xeon).", "Our DFT code, r²SCAN+U+rVV10 single point (5 atoms, 1,024 k-points, spin-polarised): 23 s on 16 vCPUs (Intel Xeon).", "Together these used 43 vCPU-minutes."]}}